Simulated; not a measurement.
{"formula": "La2MgRh4Ga3", "space_group": "P-4m2", "property": "electric field gradients and quadrupole couplings", "method": {"name": "r²SCAN", "program": "dft", "known_error": "In our tests on 74 crystals, 83 quadrupole couplings of various elements lay typically 10% from the measured ones, and within 25% four times in five, though small ones can be far off."}, "notes": ["The gradients are for atoms at rest. Vzz is the tensor's principal value of largest size. A coupling is the size of eQVzz/h, for the isotope's tabulated quadrupole moment Q (Stone, IAEA, INDC(NDS)-0833, 2021). A site's number counts its element's sites in the structure's order."], "caution": "Some of these results are doubtful; see the notes after them.", "values": {"sites": {"La": {"Vzz_1e21_V_per_m2": -1.79, "asymmetry": 0.36, "isotope": "139La", "quadrupole_coupling_size_MHz": 8.92, "highest_NQR_line_MHz": 1.89}, "Mg": {"Vzz_1e21_V_per_m2": 0.37, "asymmetry": 0.0, "isotope": "25Mg", "quadrupole_coupling_size_MHz": 1.78, "highest_NQR_line_MHz": 0.533}, "Rh1": {"Vzz_1e21_V_per_m2": 9.73, "asymmetry": 0.0}, "Rh2": {"Vzz_1e21_V_per_m2": 9.95, "asymmetry": 0.0}, "Rh3": {"Vzz_1e21_V_per_m2": -6.79, "asymmetry": 0.6}, "Ga1": {"Vzz_1e21_V_per_m2": 0.22, "asymmetry": 0.0, "Vzz_axis": "along c", "isotope": "69Ga", "quadrupole_coupling_size_MHz": 0.912, "highest_NQR_line_MHz": 0.456}, "Ga2": {"Vzz_1e21_V_per_m2": -3.68, "asymmetry": 0.06, "Vzz_axis": "along c (towards a neighbouring Rh)", "isotope": "69Ga", "quadrupole_coupling_size_MHz": 15.2, "highest_NQR_line_MHz": 7.61}}}, "structure": {"cell": {"a": 4.295, "c": 10.358}, "sites": [["La", "2g", 0, 0.5, 0.2644], ["Mg", "1a", 0, 0, 0], ["Rh", "1c", 0.5, 0.5, 0.5], ["Rh", "1d", 0, 0, 0.5], ["Rh", "2g", 0, 0.5, 0.8614], ["Ga", "1b", 0.5, 0.5, 0], ["Ga", "2g", 0, 0.5, 0.6193]], "relaxed_in": "r²SCAN", "starting_structure": "a calculated one from the Alexandria database"}, "ground_state": {"method": "r²SCAN", "program": "dft", "energy_above_hull_meV_per_atom": 0, "magnetic_order": "none"}, "notes_on_the_results": {"notes": ["At Ga1, a coarser mesh of k-points changes the gradient by 20%.", "By Löwdin's projections, Ga1's p orbital along the axis of Vzz holds 0.75 electrons, and the two across it 0.83 each on average; Ga2's p orbital along the axis of Vzz holds 0.83 electrons, and the two across it 0.73 each on average. These counts move charge from anions to cations, so they compare only between sites with like neighbours, and to about 0.03 electron. In our tests an imbalance of under 0.2 electron followed the gradient poorly.", "At La, Mg, Rh1, Rh2 and Rh3, a coarser mesh of k-points may change the gradient by up to a quarter, or by 0.04 × 10²¹ V/m² where it is small."]}, "run_times": {"this_property": ["r²SCAN single point with electric field gradients (10 atoms, 2,048 k-points): 32 s on 16 vCPUs (AMD EPYC).", "r²SCAN single point with electric field gradients (10 atoms, 968 k-points): 54 s on 4 vCPUs (AMD EPYC).", "r²SCAN single point (10 atoms, 486 k-points): 48 s on 4 vCPUs (AMD EPYC).", "Together these used 15 vCPU-minutes."]}}